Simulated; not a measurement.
{"formula": "KV2O4(IO3)3", "space_group": "Ima2", "property": "relaxed structure and ground state", "method": {"name": "HSEsol", "program": "dft", "in_general": "The crystal is relaxed with density functional theory in a plane-wave PAW code, using HSEsol, a hybrid of PBEsol with a quarter of exact exchange at short range, with spin. DFT starts from a learned potential's guess (PET-MAD or PET-OMat) where that lies near the starting structure, and from the starting structure too where the guess goes far. A few collinear magnetic orders are tried wherever a moment survives, and the relaxation keeps the starting symmetry unless such an order lowers it. All this is at 0 K, for perfectly ordered crystals, without zero-point energy, spin–orbit coupling, a Hubbard U or long-range dispersion forces. Here r²SCAN relaxes each crystal first and searches its magnetic orders. HSEsol then relaxes it again on a coarser k-mesh, and its energy is corrected to the usual mesh by the change that r²SCAN shows between the two. In HSE06, where we tested it, that leaves an error of about 2 meV per atom in an insulator, and up to 20 in a metal. Where both functionals give a crystal no moments and a gap of over 0.15 eV, and r²SCAN shows that the coarser mesh displaces its structure, that is corrected in the same way.", "caveats": ["HSEsol keeps HSE06's screening length, which HSE06's authors chose partly by its agreement with 13 solids' measured band gaps, and this crystal may have been among them."]}, "values": {"volume_Å3_per_atom": 14.52, "density_g_per_cm3": 4.39, "formation_energy_eV_per_atom": -1.202, "band_gap_eV": 2.74, "least_direct_gap_eV": 2.74, "magnetic_order": "none"}, "structure": {"cell": {"a": 13.656, "b": 10.139, "c": 7.97}, "sites": [["K", "4b", 0.25, 0.1016, 0.012], ["V", "8c", 0.129, 0.016, 0.4613], ["I", "4b", 0.25, 0.7257, 0.2113], ["I", "8c", 0.0109, 0.2475, 0.2291], ["O", "4a", 0, 0, 0.5063], ["O", "4b", 0.25, 0.5186, 0.8791], ["O", "4b", 0.25, 0.6574, 0.4164], ["O", "8c", 0.0369, 0.1605, 0.9128], ["O", "8c", 0.1004, 0.113, 0.2584], ["O", "8c", 0.0979, 0.6575, 0.7932], ["O", "8c", 0.1499, 0.6217, 0.1287], ["O", "8c", 0.1534, 0.1374, 0.5791]], "relaxed_in": "HSEsol", "starting_structure": "a measured one from the Crystallography Open Database", "before_relaxation": {"space_group": "Ima2", "cell": {"a": 14.136, "b": 10.201, "c": 8.064}, "sites": [["K", "4b", 0.25, 0.1102, 0], ["V", "8c", 0.1285, 0.0163, 0.4576], ["I", "4b", 0.25, 0.7178, 0.2138], ["I", "8c", 0.0088, 0.2446, 0.2306], ["O", "4a", 0, 0, 0.5167], ["O", "4b", 0.25, 0.5158, 0.8722], ["O", "4b", 0.25, 0.6489, 0.4195], ["O", "8c", 0.0384, 0.1574, 0.9034], ["O", "8c", 0.0968, 0.111, 0.2551], ["O", "8c", 0.0973, 0.6564, 0.8021], ["O", "8c", 0.1522, 0.6196, 0.1287], ["O", "8c", 0.1542, 0.1411, 0.5747]]}}, "measured": ["Measured at an unlisted temperature: a = 14.136 Å, b = 10.201 Å and c = 8.064 Å (Sun et al., Journal of the American Chemical Society, 2011; COD 4105915). The relaxed volume is 5.1% smaller. In the measured cell, the relaxed fractional coordinates put every atom within 0.13 Å of its measured place."], "notes_on_the_results": {"notes": ["Relaxed KV₂O₄(IO₃)₃: space group Ima2, 38 atoms in the primitive cell, 14.52 Å³ per atom, 4.39 g/cm³", "Neighbours: K has 8 O at 2.73 to 3.17 Å [2 more O at 3.71 Å]. V has 6 O (1 at 1.58, 4 at 1.81 to 1.95 and 1 at 2.25 Å) [VO₆ octahedron, uneven bonds, angles 79 to 100°]. I1 has 5 O (1 at 1.78, 2 at 1.85 and 2 at 2.48 Å) [IO₃ trigonal pyramid]. I2 has 3 O (1 at 1.77, 1 at 1.82 and 1 at 1.85 Å) [IO₃ trigonal pyramid]. O1 has 2 V at 1.81 Å (157° apart). O2 has 2 V at 1.81 Å (132° apart) and 1 K at 3.17 Å. O3 has 1 I at 1.78 Å and 1 K at 2.73 Å. O4 has 1 I at 1.77 Å and 1 K at 3.07 Å. O5 has 1 I at 1.85 Å, 1 V at 1.93 Å (I–O–V 128°) and 1 K at 2.84 Å. O6 has 2 I at 1.82 and 2.48 Å and 1 V at 2.25 Å. O7 has 1 I at 1.85 Å and 1 V at 1.95 Å (I–O–V 139°). O8 has 1 V at 1.58 Å and 1 K at 3.01 Å. The shortest V–V distance is 3.30 Å.", "Formation energy: −1.202 eV per atom, from bcc K (space group Im-3m), bcc V (space group Im-3m, ferromagnetic in the lowest state that our search found in HSEsol, unlike the real metal), solid I₂ (space group Cmce) and O₂ molecules.", "Magnetism: no moments.", "r²SCAN had relaxed the crystal to 15.10 Å³ per atom.", "Band gap (HSEsol): 2.74 eV, direct, at the zone-boundary point k = (1, 0, 0). On this structure r²SCAN's gap is 1.81 eV, and direct. Here k is in the reciprocal axes of the conventional cell."]}, "run_times": {"this_calculation": ["The learned potential PET-OMat, first guess at the structure, which DFT may not use (38 atoms): 9 s on 4 vCPUs (Intel Xeon).", "r²SCAN single point, 3 runs (38 atoms): from 32 s (72 k-points) to 71 s (3×3×3 k-mesh, spin-polarised) on 16 vCPUs (Intel Xeon), summing to 2.5 min.", "r²SCAN single point (38 atoms, 16 k-points): 14 s on 4 vCPUs (AMD EPYC).", "r²SCAN relaxation (38 atoms, 3×3×3 k-mesh, 8 steps): 70 s on 16 vCPUs (Intel Xeon).", "HSEsol relaxation (38 atoms, 16 k-points, 8 steps): 19 min on 16 vCPUs (AMD EPYC).", "r²SCAN single point with band energies, 2 runs (38 atoms, 3×3×3 k-mesh): 20 s (bands at 4 k-points) and 37 s (bands at 35 k-points) on 16 vCPUs (Intel Xeon).", "HSEsol single point with band energies (38 atoms, 3×3×3 k-mesh, bands at 1 k-point): 92 s on 32 vCPUs (AMD EPYC).", "Together these used 7.1 vCPU-hours."]}}